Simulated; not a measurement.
{"formula": "C13H11N", "space_group": "P2_1", "property": "effective masses", "method": {"name": "r²SCAN+rVV10 without spin–orbit coupling or phonons, as the bare bands' conductivity masses, averaged over each edge's carriers at 300 K", "program": "The DFT code and BoltzTraP2 26.3.1"}, "notes": ["A carrier's mass is the harmonic mean over directions.", "The distance to the next band is the least at one k-point, among the states within 0.1 eV of the edge.", "A density-of-states mass gives the effective density of states at 300 K, and can lie under the conductivity mass where a band isn't parabolic.", "Coordinates of k are in the reciprocal axes of the conventional cell.", "The remaining notes are on the crystal's structure and ground state.", "In a crystal of molecules, the gap in r²SCAN+rVV10 was typically 35 to 45% narrower than by G₀W₀ in our tests."], "caution": "Some of these results are doubtful; see the notes after them.", "values": {"electron_mass_mₑ": 2.8, "electron_masses_by_direction_mₑ": {"along b": 1.7, "at 2° from the normal to the bc plane": 2.6, "at 2° from c": 8.9}, "electron_density_of_states_mass_mₑ": 4.6, "effective_density_of_conduction_states_at_300_K_per_cm3": 2.5e+20, "conduction_bottom_at": "near k = (0, 0.42, 0)", "distance_to_the_next_conduction_band_eV": 0.0, "hole_mass_mₑ": 12, "hole_masses_by_direction_mₑ": {"at 5° from the normal to the bc plane": 9.3, "along b": 11, "at 5° from c": 16}, "hole_density_of_states_mass_mₑ": 6.8, "effective_density_of_valence_states_at_300_K_per_cm3": 4.5e+20, "valence_top_at": "zone-boundary point k = (0.5, 0, 0)", "distance_to_the_next_valence_band_eV": 0.04}, "structure": {"cell": {"a": 7.625, "b": 5.705, "c": 10.362, "beta": 106.23}, "sites": [["C", "2a", 0.0148, 0, 0.1859], ["C", "2a", 0.0642, 0.2842, 0.7972], ["C", "2a", 0.0785, 0.6482, 0.9168], ["C", "2a", 0.1536, 0.7275, 0.4202], ["C", "2a", 0.1956, 0.6074, 0.5426], ["C", "2a", 0.2008, 0.0604, 0.2756], ["C", "2a", 0.2312, 0.2179, 0.8857], ["C", "2a", 0.2383, 0.9426, 0.4104], ["C", "2a", 0.2456, 0.5838, 1.0046], ["C", "2a", 0.3206, 0.3667, 0.9891], ["C", "2a", 0.3199, 0.7011, 0.6553], ["C", "2a", 0.3594, 0.0358, 0.525], ["C", "2a", 0.4014, 0.9169, 0.6471], ["H", "2a", 0.0174, 0.8155, 0.929], ["H", "2a", 0.048, -0.0022, 0.6754], ["H", "2a", 0.1303, 0.4405, 0.5485], ["H", "2a", 0.2172, 0.2503, 0.287], ["H", "2a", 0.2895, 0.0493, 0.8728], ["H", "2a", 0.3051, 1.0049, 0.2267], ["H", "2a", 0.3156, 0.702, 0.0843], ["H", "2a", 0.3506, 0.6047, 0.7493], ["H", "2a", 0.4239, 0.2027, 0.5175], ["H", "2a", 0.4499, 0.3113, 0.0567], ["H", "2a", 0.4994, 0.9913, 0.734], ["N", "2a", 0.0248, 0.6377, 0.3081]], "relaxed_in": "r²SCAN+rVV10", "starting_structure": "a measured one from the Crystallography Open Database"}, "ground_state": {"method": "r²SCAN+rVV10", "program": "dft", "energy_above_hull_meV_per_atom": 137, "magnetic_order": "none"}, "notes_on_the_results": {"notes": ["The remaining notes are on the crystal's structure and ground state.", "Its volume ends 8% smaller than in the measured structure from which it began. The calculation leaves out thermal and zero-point expansion."], "on_the_method": {"known_error": "We have no test on crystals of molecules or on bands as narrow as its holes', whose masses depend strongly on the functional, and whose real carriers often hop as small polarons."}}, "run_times": {"this_property": ["r²SCAN+rVV10 single point with band energies, 7 runs (50 atoms, 24 k-points): from 4 s (bands at 1 k-point) to 40 s (bands at 255 k-points) on 16 vCPUs, summing to 2.8 min.", "BoltzTraP2, band interpolation and Boltzmann transport (50 atoms, 6 bands, 779 irreducible k-points): 33 s on 4 vCPUs (AMD EPYC).", "Together these used 47 vCPU-minutes."]}}